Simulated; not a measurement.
{"formula": "CsPbBr3", "space_group": "Pnma", "property": "the electronic and static permittivities, Born charges and optical vibrations at Γ", "method": {"name": "the dielectric response, starting from the crystal as relaxed in r²SCAN+D4", "program": "our DFT code", "run_in": "r²SCAN+D4", "as_run": ["Our DFT code calculated the response to a field by perturbation theory in r²SCAN, and the vibrations at Γ from displacements in r²SCAN+D4, for the relaxed crystal."], "by_quantity": ["birefringence: r²SCAN, of the electrons alone, at long wavelengths; in size", "electronic permittivity: r²SCAN", "refractive index: r²SCAN, of the electrons alone, at long wavelengths"], "in_general": "Perturbation theory gives the electronic permittivity and, except in most magnets, the Born charges. Where it can't take the ground state's functional, another stands in. Harmonic vibrations give the ions' part. Against measurements, r²SCAN's electronic permittivity was typically 5% off (HSE06's 2%), at worst 31% high or 66% low, and the top frequency 3%. Across 120 crystals, r²SCAN's static permittivity was typically 4% off below 20, and 21% above. Our DFT code gives the electrons' response and force constants. A repeat uses VASP. Our own scripts take slopes where runs give only forces or Berry phases, impose symmetry and sum rules, find the modes, and apply Gonze and Lee's formulas."}, "notes": ["Our DFT code calculated the response to a field by perturbation theory in r²SCAN, and the vibrations at Γ from displacements in r²SCAN+D4, for the relaxed crystal."], "structure": {"cell": {"a": 8.436, "b": 11.762, "c": 8.049}, "sites": [["Cs", "4c", 0.066, 0.25, 0.4793], ["Pb", "4a", 0, 0, 0], ["Br", "4c", 0.4926, 0.25, 0.571], ["Br", "8d", 0.2003, 0.5366, 0.6958]], "relaxed_in": "r²SCAN+D4", "starting_structure": "a measured one from the Crystallography Open Database"}, "values": {"electronic_permittivity": "4.04 (in r²SCAN)", "static_permittivity": 19.3, "refractive_index": "2.009 (in r²SCAN)", "birefringence": "0.045 (in r²SCAN)", "lowest_optical_vibration_at_Γ_in_cm⁻¹": 22, "highest_vibration_at_Γ_without_the_longitudinal_shift_in_cm⁻¹": 155, "highest_vibration_at_Γ_with_the_longitudinal_shift_in_cm⁻¹": 155}, "notes_on_the_results": {"notes": ["Electronic permittivity ε∞, with the ions held: 4.05 along a, 4.12 along b and 3.94 along c, with a mean of 4.04. Well below the gap and above the vibrations, the mean gives a refractive index of 2.009, and the birefringence is 0.045.", "Born charges in e, as means over directions: Cs +1.27, Pb +3.97, Br1 −1.77 (principal values −3.78, −0.82 and −0.71), Br2 −1.73 (principal values −3.63, −0.80 and −0.77).", "Static permittivity, with the ions free and the cell held: 20.3 along a, 19.3 along b and 18.2 along c, with a mean of 19.3. Of the 15.2 that the ions add to the mean, 2.51 comes from the vibration at 73 cm⁻¹ (kinetic energy 86% Br and 13% Pb), 2.40 from that at 75 cm⁻¹ (85% Br and 15% Pb) and 1.85 from that at 67 cm⁻¹ (50% Br, 32% Cs and 18% Pb). The lowest vibration that adds 0.1 or more is at 27 cm⁻¹ (67% Pb and 33% Br), and adds 0.21. The polar vibrations' mean frequency, weighted by what each adds and taken over inverse squares, is 59 cm⁻¹.", "Optical vibrations at Γ, without the longitudinal shift, run from 22 to 155 cm⁻¹, and number 57. The lowest one's kinetic energy is 44% Pb, 40% Br and 15% Cs, and the highest one's 100% Br. With the field that a long polar wave brings, the polar vibrations reach 150 cm⁻¹ at most, so the highest frequency is still the 155 of one that isn't polar."]}, "run_times": {"this_calculation": ["Our DFT code, r²SCAN+D4 finite-difference Γ-point phonons with their ground state (20 atoms, 24 k-points): 4.3 min on 16 vCPUs (Intel Xeon).", "Our DFT code, r²SCAN DFPT permittivity and Born charges with their ground state (20 atoms, 24 k-points, 600-point k-mesh for the field's response in a reduced basis): 11 min on 16 vCPUs (Intel Xeon).", "Together these used 4.0 vCPU-hours."]}}